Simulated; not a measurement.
{"formula": "LiTaO3", "space_group": "R3c", "property": "a dopant's or impurity's charge states, levels and formation energy", "of": {"defect": "Sb on Li's site"}, "series": ["Guests on Li's site in LiTaO3 (R3c)", "Sb on Li's site in different crystals"], "results": {"r²SCAN": {"method": {"name": "r²SCAN supercell at one k-point, searched from several starting structures in PBEsol, corrected for its size, and set against HSE06's band edges, with the energies of the states that are stable or nearly so from a larger supercell of 190 atoms", "program": "VASP 6.6.1 for the supercells and the alignment of the band edges, and our DFT code for the host's permittivities, gap in HSE06 and competing phases, with our own scripts for the search, the relaxations and the size correction", "known_error": "As it's run here, against 16 measured levels of s and p elements on a site (12 in Si or Ge), this method was 0.09 eV off on average, or 7% of the gap (34% at worst), where guessing mid-gap is 31% off. That passed our mark. It gave no value for 2 more. The tests of the method as it's run here weren't blind: the calculation, and our rules for which values count, were refined after results on those cases had been seen, though nothing was fitted to them. Formation energies were checked only for 8 interstitial 3d metals in Si, and were 0.43 eV (16%) from measured ones on average, and mostly too low.", "formation_energies": "They are VASP's, all raised by 0.01 eV, which is our DFT code's difference from it on single points at a charge of +4, each with its own elements. That is because VASP's PAW files here are lighter."}, "values": {"host_band_gap_in_HSE06_eV": 5.44, "stable_charges": [4, 2], "further_charges_may_be_stable": true, "transition_levels": [{"charges": "+4/+2", "above_valence_band_eV": 3.23, "below_conduction_band_eV": 2.21}], "formation_energy_with_fermi_level_at_valence_band_top_eV": {"+4": -11.31, "+3": -7.67, "+2": -4.86}, "formation_energy_with_fermi_level_in_mid_gap_eV": -0.44, "growth_for_these_energies": {"favours_the_defect": "most", "chemical_potentials_from_elements_at_0_K_eV": {"Sb": 0.0, "Li": -2.64}, "in_equilibrium_with": ["elemental Sb", "solid TaSbO₄ from the Materials Project", "solid LiTa₃O₈ from the Materials Project"]}, "capture_of_a_carrier": {"charge_before": 2, "captures": "hole", "zero_phonon_line_eV": 2.82, "relaxation_energy_eV": 1.19, "mean_phonon_energy_meV": 57, "huang_rhys_factor": 20.9, "classical_barrier_to_nonradiative_capture_eV": 0.55, "emission_peak_if_radiative_eV": 1.62, "emission_width_at_300_K_eV": 0.69}}, "bader_charges": {"method": "Bader's partition of r²SCAN's density in our DFT code, on VASP's structures and spins, in units of e. They are usually much smaller than formal charges.", "by_the_cell's_charge": {"+4": {"guest": 3.08, "atom_that_it_replaces": 0.91, "nearest_neighbours": [{"element": "O", "count": 6, "mean_charge": -1.32, "in_the_perfect_crystal": -1.32}]}, "+2": {"guest": 2.06, "atom_that_it_replaces": 0.91, "nearest_neighbours": [{"element": "O", "count": 6, "mean_charge": -1.32, "in_the_perfect_crystal": -1.32}]}}}, "second_code": {"method": "Our DFT code repeated the stable states in r²SCAN as single points on VASP's structures and spins, with its own PAW files and its own energies of the elements. It then searched each for a lower electronic state, with the spin free and the atoms held. The structures, the band edges, any change in a larger supercell and any hydrogen-like estimate are taken from the first calculation, so those aren't checked.", "levels_above_valence_band": {"(+4/+2)": {"VASP_eV": 3.23, "dft_eV": 3.25, "difference_as_percent_of_the_gap": 0.4}}, "formation_energy_from_the_elements_in_mid_gap": {"VASP_eV": 2.19, "dft_eV": 2.2, "difference_as_percent": 0.3}, "search_by_charge": {"+4": "It found no state more than 0.05 eV lower.", "+2": "It found no state more than 0.05 eV lower."}}, "g0w0": {"method": "Our DFT code ran G₀W₀ from r²SCAN, without spin–orbit coupling, on the host's own cell, with a k-mesh of 3×3×3, and on the defect's closed shells, with the supercell's 80 sites and one k-point. A closed shell's quasiparticle gives the level with the atoms held, and our own code corrects that for the cell's size, taking its charge as a point. VASP's energy of the relaxation that follows is added where an electron leaves, and subtracted where one arrives. A level that takes several electrons at once is the mean of its steps. These levels weren't converged in the cell's size or checked against measurements, and a d or f level can depend strongly on the functional from which G₀W₀ starts.", "host's_gap_eV": 5.8, "levels": {"(+4/+2)": {"r²SCAN's_level_as_percent_of_HSE06's_gap": 59, "G₀W₀'s_level_above_its_valence_band_eV": 3.37, "as_percent_of_its_gap": 58, "steps": [{"from_charge": 4, "to_charge": 3, "G₀W₀'s_level_with_the_atoms_held_eV": 5.17, "r²SCAN's_relaxation_energy_eV": 1.24, "change_in_a_larger_supercell_eV": 0.01}, {"from_charge": 2, "to_charge": 3, "G₀W₀'s_level_with_the_atoms_held_eV": 1.6, "r²SCAN's_relaxation_energy_eV": 1.19}]}}}}, "HSE06": {"method": {"name": "HSE06 supercell at one k-point, with the atoms relaxed from where r²SCAN left them after a search in PBEsol, and corrected for its size, with r²SCAN's changes of energy in a larger supercell of 190 atoms", "program": "Our DFT code, after the semilocal runs in VASP 6.6.1, with our own scripts for the search, the relaxations and the size correction", "known_error": "As it's run here, against 18 measured levels of s and p elements on a site (13 in Si or Ge), this method was 0.08 eV off on average, or 9% of the gap (36% at worst), and mostly too high, where guessing mid-gap is 32% off. That passed our mark. The tests of the method as it's run here weren't blind: the calculation, and our rules for which values count, were refined after results on those cases had been seen, though nothing was fitted to them."}, "values": {"host_band_gap_eV": 5.43, "stable_charges": null, "transition_levels": [{"charges": "+4/+2", "above_valence_band_eV": 3.27, "below_conduction_band_eV": 2.16}, {"charges": "+2/+1", "above_valence_band_eV": null, "below_conduction_band_eV": null}, {"charges": "+1/0", "above_valence_band_eV": null, "below_conduction_band_eV": null}]}}, "DD-RSH-CAM": {"method": {"name": "DD-RSH-CAM supercell at one k-point, with the atoms relaxed from where r²SCAN left them after a search in PBEsol, and corrected for its size, with r²SCAN's changes of energy in a larger supercell of 190 atoms", "program": "Our DFT code, after the semilocal runs in VASP 6.6.1, with our own scripts for the search, the relaxations and the size correction", "known_error": "As it's run here, against 16 measured levels of s and p elements on a site (13 in Si or Ge), this method was 0.10 eV off on average, or 10% of the gap (42% at worst), and mostly too high, where guessing mid-gap is 31% off. That passed our mark. It gave no value for 2 more. The tests of the method as it's run here weren't blind: the calculation, and our rules for which values count, were refined after results on those cases had been seen, though nothing was fitted to them."}, "values": {"host_band_gap_eV": 6.54, "stable_charges": null, "transition_levels": [{"charges": "+4/+2", "above_valence_band_eV": 4.16, "below_conduction_band_eV": 2.38}, {"charges": "+2/+1", "above_valence_band_eV": null, "below_conduction_band_eV": null}, {"charges": "+1/0", "above_valence_band_eV": null, "below_conduction_band_eV": null}]}}}, "agreement": "This defect has no settled list of stable charges in HSE06 or DD-RSH-CAM, so the functionals aren't compared on those, or on whether it has donor or acceptor levels. The one level that can be compared is (+4/+2): r²SCAN, HSE06 and DD-RSH-CAM put it 59%, 60% and 64% of the way up their gaps, and differ by 5% of the gap. Levels that aren't settled in HSE06 and DD-RSH-CAM are left out of this comparison, and may differ more. These results aren't independent: the hybrids start from r²SCAN's structures and spins, or from each other's, and try no other charge, and r²SCAN takes HSE06's band edges.", "formation_energy_from_the_elements_in_mid_gap": {"about": "The guest comes from its element at 0 K, and any atom that it replaces returns to its own, so no compound limits their chemical potentials. The Fermi level is in the middle of HSE06's gap, and each method has its own lowest charge there. The elements have r²SCAN's structures and magnetic orders in each method, but for weak moments and moves worth under 0.05 eV, and any change that r²SCAN found in a larger supercell is added in each. Unless it's noted otherwise, the r²SCAN and rev-vdW-DF2 values are VASP's, shifted by our DFT code's difference from it on single points in r²SCAN. The HSE06 value comes from the same code and supercells as its levels, with no dispersion forces. The rev-vdW-DF2 value comes from single points in VASP on r²SCAN's structures and spins, at each charge within 0.5 eV of the lowest in r²SCAN. HSE06's and rev-vdW-DF2's formation energies haven't been checked against measurements.", "r²SCAN": {"program": "VASP, shifted towards our DFT code", "charge": 4, "energy_eV": 2.2}, "HSE06": {"program": "our DFT code", "charge": 4, "energy_eV": 2.06, "by_charge_with_fermi_level_at_valence_band_top_eV": {"+4": -8.79, "+2": -2.25}}, "rev-vdW-DF2": {"program": "VASP, shifted towards our DFT code", "charge": 4, "energy_eV": 2.58}, "agreement": {"on_the_sign": "they agree", "spread_eV": 0.52, "spread_as_percent_of_the_mean_size": 23}}, "explaining_quantities": {"about": "These are for the first supercell, and the charges that came out stable, except those whose energy is only an estimate. Each functional relaxes from the last one's structure, and stops once it's predicted to gain under 8 meV more (16 in r²SCAN, after its first step), so distances may be a few hundredths of an Å off its own minimum, or still the last one's. One k-point can split bonds that should be equal, by as much as 6% for a soft centre in a narrow gap, and so a splitting of that size doesn't show a real distortion. A guest's move off its site may be false too. Orbitals are Kohn–Sham ones at the supercell's one k-point, which misses the band edges, and count from that functional's own valence-band top with no correction for the cell's charge, so they aren't transition levels. The nearest atoms needn't all be bonded.", "host_band_edges_on_r²SCAN's_structure_with_the_mean_potentials_aligned": {"r²SCAN": {"valence_band_top_eV": 0.0, "conduction_band_bottom_eV": 4.33}, "HSE06": {"valence_band_top_eV": -0.72, "conduction_band_bottom_eV": 4.71}}, "host_static_permittivity_in_r²SCAN_principal_values": [34.2, 39.5, 39.5], "r²SCAN": {"moments_and_shares": "within VASP's atomic spheres", "nearest_atoms_of_the_replaced_atom_Å": {"O": [2.03, 2.03, 2.03, 2.27, 2.28, 2.28]}, "by_charge": {"+4": {"nearest_atoms_Å": {"O": [1.96, 1.96, 1.96, 2.03, 2.03, 2.04]}, "guest_off_its_site_Å": 0.15, "largest_move_of_a_host_atom_Å": 0.19, "the_cell's_moment_μB": 0, "highest_filled_orbital": {"eV": -0.07, "percent_on_the_guest": 0}, "lowest_empty_orbital": {"eV": 4.04, "percent_on_the_guest": 23}}, "+2": {"nearest_atoms_Å": {"O": [2.22, 2.22, 2.23, 2.23, 2.24, 2.25]}, "guest_off_its_site_Å": 0.14, "largest_move_of_a_host_atom_Å": 0.24, "the_cell's_moment_μB": 0, "highest_filled_orbital": {"eV": 1.68, "percent_on_the_guest": 29}, "lowest_empty_orbital": {"eV": 4.41, "percent_on_the_guest": 0}}}}, "HSE06": {"moments_and_shares": "Hirshfeld's and Voronoi's, in our DFT code", "nearest_atoms_of_the_replaced_atom_Å": {"O": [2.04, 2.04, 2.05, 2.28, 2.28, 2.29]}, "by_charge": {"+4": {"is_settled": false, "nearest_atoms_Å": {"O": [1.95, 1.95, 1.95, 2.02, 2.03, 2.03]}, "guest_off_its_site_Å": 0.17, "largest_move_of_a_host_atom_Å": 0.19, "the_cell's_moment_μB": 0, "highest_filled_orbital": {"eV": -0.09, "percent_on_the_guest": 0}, "lowest_empty_orbital": {"eV": 5.23, "percent_on_the_guest": 17}}, "+2": {"is_settled": false, "nearest_atoms_Å": {"O": [2.21, 2.22, 2.23, 2.23, 2.23, 2.24]}, "guest_off_its_site_Å": 0.11, "largest_move_of_a_host_atom_Å": 0.23, "the_cell's_moment_μB": 0, "highest_filled_orbital": {"eV": 1.93, "percent_on_the_guest": 28}, "lowest_empty_orbital": {"eV": 5.56, "percent_on_the_guest": 0}}}}, "DD-RSH-CAM": {"moments_and_shares": "Hirshfeld's and Voronoi's, in our DFT code", "nearest_atoms_of_the_replaced_atom_Å": {"O": [2.06, 2.06, 2.06, 2.28, 2.29, 2.3]}, "by_charge": {"+4": {"is_settled": false, "nearest_atoms_Å": {"O": [1.94, 1.94, 1.94, 2.01, 2.01, 2.01]}, "guest_off_its_site_Å": 0.19, "largest_move_of_a_host_atom_Å": 0.2, "the_cell's_moment_μB": 0, "highest_filled_orbital": {"eV": -0.07, "percent_on_the_guest": 0}, "lowest_empty_orbital": {"eV": 6.48, "percent_on_the_guest": 12}}, "+2": {"is_settled": false, "nearest_atoms_Å": {"O": [2.17, 2.18, 2.19, 2.25, 2.25, 2.27]}, "guest_off_its_site_Å": 0.05, "largest_move_of_a_host_atom_Å": 0.23, "the_cell's_moment_μB": 0, "highest_filled_orbital": {"eV": 2.25, "percent_on_the_guest": 32}, "lowest_empty_orbital": {"eV": 6.67, "percent_on_the_guest": 0}}}}}, "structure": {"host": {"relaxed_in": "r²SCAN", "relaxed_by": "our DFT code", "cell": {"a": 5.137, "c": 13.801}, "sites": [["Li", "6a", 0, 0, 0], ["Ta", "6a", 0, 0, 0.2171], ["O", "18b", 0.0471, 0.3436, 0.286]], "starting_structure": "a measured one from the Crystallography Open Database"}, "defect_in_r²SCAN": {"supercell_vectors_Å": [[5.137, -8.898, 0.0], [-5.137, -8.898, 0.0], [-5.137, -2.966, -9.201]], "the_16_nearest_atoms_from_the_guest_by_charge_Å": {"+4": [["O", -0.87, -1.55, -0.82], ["O", 1.78, 0.03, -0.82], ["O", -0.91, 1.53, -0.82], ["O", 0.6, -1.37, 1.37], ["O", 0.89, 1.2, 1.37], ["O", -1.49, 0.17, 1.38], ["Ta", 0.0, 0.0, 3.0], ["Ta", -0.03, -3.16, 0.51], ["Ta", 2.75, 1.56, 0.52], ["Ta", -2.72, 1.6, 0.52], ["O", -3.18, 0.07, -0.8], ["O", 1.54, -2.8, -0.8], ["O", 1.66, 2.73, -0.8], ["O", -1.65, -0.22, -3.12], ["O", 1.02, -1.32, -3.12], ["O", 0.64, 1.55, -3.12]], "+2": [["O", 2.15, 0.05, -0.53], ["O", -1.05, -1.89, -0.52], ["O", 0.57, -1.4, 1.64], ["O", -1.13, 1.86, -0.52], ["O", 0.92, 1.21, 1.65], ["O", -1.52, 0.21, 1.65], ["Ta", -0.01, 0.0, 3.17], ["O", 1.0, -1.3, -2.74], ["O", -1.64, -0.21, -2.74], ["O", 0.62, 1.54, -2.75], ["O", 1.55, -2.77, -0.49], ["O", -3.18, 0.05, -0.5], ["O", 1.62, 2.75, -0.49], ["Ta", 2.72, 1.54, 0.82], ["Ta", -0.05, -3.13, 0.82], ["Ta", -2.7, 1.6, 0.82]]}}}, "notes": {"on all the methods": ["Charges from +4 to +2 were calculated, in a supercell of 80 atoms whose images lie 10.3 Å apart. There, at one mean-value k-point, away from Γ, VASP relaxed 26 defect structures with PBEsol, and then, with r²SCAN, the best at each charge that the defect held. A relaxation stops, often at its first step in the second functional, once it is predicted to gain under 4 meV more in the first or 8 meV in the second (16 after its first step), and that gain is counted. One that runs out of steps may have up to 50 meV left. The size correction (after Kumagai and Oba) uses a static permittivity of 34 to 39 by axis. Of the structures in PBEsol, 12 began from random distortions, at charges of +4, +3 and +2. Where PBEsol left other forms near the best there, the lowest few were relaxed in r²SCAN too. Last, one in PBEsol began from the best structure of a nearby charge. That stage found no clearly lower state that is counted.", "Only the nearest neighbours are listed, so longer bonds may be left out.", "Every value leaves out spin–orbit coupling, which in r²SCAN narrows the host's gap by 0.12 eV (3%).", "The host was relaxed with its symmetry kept. On a coarser k-mesh that both codes took, VASP's gap with the supercell's PAW files differs from our DFT code's in HSE06 by −0.098 eV (−1.8%), and in DD-RSH-CAM by −0.198 eV (−3.0%). The conduction-band bottom is set by our DFT code's gap, so depths below it from VASP's cells would change by as much against VASP's own.", "DD-RSH-CAM's share of exact exchange comes from the electronic permittivity in r²SCAN, and wasn't made self-consistent. Fitted to the screening in the random-phase approximation on r²SCAN's bands, its inverse range is 1.42 Å⁻¹.", "The search can still miss a lower structure. In 91 settled defects of a random sample, twelve further random starting structures at each charge that they held lowered the least energy at some Fermi level by over 0.1 eV in 11, in r²SCAN's first supercell. The median of those falls was 0.4 eV (17% of the gap), and the largest 1.9 eV. Counting unstable charges too, 27 of 424 states fell by over 0.1 eV. This record's values include no such further random structures.", "To scale any error here, 0.1 eV is 1.8% of this crystal's gap in HSE06. The tests and other runs of ours that the methods' notes cite mostly used earlier builds of the programs."], "on r²SCAN": ["Aligned by the mean electrostatic potential, HSE06's valence-band top lies 0.72 eV below r²SCAN's, and its conduction-band bottom 0.38 eV above r²SCAN's, whose gap is 4.33 eV with the supercell's settings. Unless it is said below, a deep level stays put while those edges move, so its depth changes by that edge's shift.", "With r²SCAN, VASP also relaxed the states that are stable or nearly so in a larger supercell, of 190 atoms whose images lie 13.7 Å apart, and corrected them likewise. That changed their energies by +0.05 eV at +4, +0.06 eV at +3 and +0.06 eV at +2. The results include those changes, while the structures and the relaxation that follows a capture are the first cell's. Any other charge takes the change of the nearest one that was repeated. Counting from the valence-band top, the first cell alone gave (+4/+2) at 3.22 eV; (+2/+1) not settled; (+1/0) not settled.", "The level (+4/+2) takes more than one electron at once (negative U), and there the charge +3 lies 0.41 eV higher. It isn't known whether the defect can turn negative.", "At a charge of +4, it has 6 O at 1.96 to 2.04 Å, where Li had 6 O at 2.04 to 2.28 Å. At a charge of +2, it has 6 O at 2.22 to 2.25 Å, where Li had 6 O at 2.04 to 2.28 Å.", "At a charge of +2 the defect can capture a hole from the valence-band top, which frees 2.82 eV. The atoms then move, by 2.4 amu^½ Å in mass-weighted distance, and give 1.19 eV to phonons, so the emission peaks at 1.62 eV. Of that relaxation, 0.40 eV is the correction for the cell's size, mostly for the ions' polarisation beyond it. The motion and its forces are only those within the cell. By the forces that set off that motion, the phonons' mean energy is 57 meV, and so the Huang–Rhys factor is 21. That makes the band 0.61 eV wide at half its height in the cold, and 0.69 eV at 300 K. The two states' parabolas cross 0.55 eV up, which is the classical barrier to capture without light. Any error in HSE06's gap passes into these energies. This capture is at the level (+3/+2), 2.82 eV above the valence-band top and 2.62 eV below the conduction-band bottom. That isn't among the levels above, since the state at a charge of +3 misses being stable by 0.41 eV where it comes nearest. In that state, with one unpaired electron and 76% of the atoms' spin on one Sb and three O, it has 6 O at 2.11 Å, where Li had 6 O at 2.04 to 2.28 Å. Stiff modes rule the phonons' mean energy, so the Huang–Rhys factor is a lower bound. The hole is taken from its band's edge, though by this method it first traps itself in this crystal, by 0.79 eV, which would lower the zero-phonon line by as much. In our tests of an earlier version of this method in GaN, emission peaks were 0.15 to 0.9 eV too low, or 4 to 26% of its gap.", "These further numbers aren't settled. With a calculated band mass of 1.6 free-electron masses, a hydrogen-like model would bind the electron at a charge of +1 by roughly 0.063 eV.", "Whether a charge more negative than +2 is stable isn't known, since that turns on an energy that this method can't give.", "These numbers aren't settled, and are only for information. With the Fermi level at the valence-band top, the formation energy came out at 0.52 eV or less at a charge of +1 and 5.94 eV or less at 0. A bound isn't a run's energy, but that of the next charge with a weakly bound carrier added.", "O₂ is taken as no richer than at 1000 K and 1 bar, and all else is at 0 K. With the Fermi level less than 2.83 eV above the valence-band top its energy is below zero, so it would form until it had pushed the Fermi level back.", "The size correction reaches 1.9 eV in the first supercell, so the energy at a charge of +4 is less sure. In such a compound of Ta, HSE06's gap may be too wide as well as too narrow, and the levels' depths err with it. The edges' error also passes into the formation energies of charged states, and of those with a shallow or localised carrier.", "The chemical potentials rest on energies at 0 K in r²SCAN, by our DFT code, of the elements, the host and any competing phases, each relaxed within its symmetry and searched for lower magnetic states in small cells. Those phases were picked from lists of known and predicted crystals by earlier calculations and learned potentials' estimates, so one may have been missed. Unmeasured cells that seem to be only the host with a little of the guest weren't counted."], "on HSE06": ["Our DFT code then relaxed the perfect cell and three of the defect's structures in HSE06, on the same lattice. The perfect cell's atoms moved by up to 0.02 Å, which gained 0.08 eV, and the defect's structures were given the same moves beforehand. The valence-band top and the gap of 5.43 eV are HSE06's by our DFT code for the crystal's own cell, whose atoms were relaxed likewise, but on a k-mesh and with its symmetry kept. That narrowed the gap by 0.01 eV.", "The study in r²SCAN has these doubts. Whether a charge more negative than +2 is stable isn't known, since that turns on an energy that this method can't give. The hybrid started only from its structures, so a level beside a charge of +1 and 0 isn't settled here either.", "At each structure's end our DFT code searched for a lower electronic state, with the net spin free. The atoms were held in that search, so it can miss a state that is lower only once they have moved. For the states that count it found none more than 0.03 eV lower.", "With r²SCAN, VASP also relaxed the states that are stable or nearly so in a larger supercell, of 190 atoms whose images lie 13.7 Å apart, and corrected them likewise. That changed their energies by +0.05 eV at +4, +0.06 eV at +3 and +0.06 eV at +2. HSE06 wasn't run in that cell, and its energies at those charges are given the same changes. Any other charge takes the change of the nearest one that was repeated.", "As the Fermi level rises through the gap, the defect's charge seems to go from +4 to +2, then +1, then 0. (+4/+2) lies 3.27 eV above the valence-band top and 2.16 eV below the conduction-band bottom. It takes more than one electron at once (negative U), and there the charge +3 lies 0.48 eV higher. (+2/+1) isn't settled: at a charge of +1, its electron might trap itself in so polar a crystal, and no distortion that would trap it was calculated. (+1/0) isn't settled: at a charge of +1, its electron might trap itself in so polar a crystal, and no distortion that would trap it was calculated. It isn't known whether the defect can turn negative.", "Counting from the valence-band top, the study from r²SCAN's energies, in HSE06's gap of 5.44 eV on r²SCAN's structure, has (+4/+2) at 3.23 eV; (+2/+1) not settled; (+1/0) not settled. Not all of that study's levels are settled.", "At a charge of +4, it has 6 O at 1.95 to 2.03 Å, where Li had 6 O at 2.05 to 2.29 Å. At a charge of +2, it has 6 O at 2.21 to 2.24 Å, where Li had 6 O at 2.05 to 2.29 Å.", "The defect's own relaxation in HSE06 gained 0.03 eV at +4, 0.02 eV at +3 and 0.03 eV at +2.", "The following capture's numbers are only for information, and aren't settled, since one of its two states isn't counted as stable. At a charge of +2 the defect can capture a hole from the valence-band top, which frees 2.79 eV. The atoms then move, by 2.4 amu^½ Å in mass-weighted distance, and give 1.32 eV to phonons, so the emission peaks at 1.46 eV. Of that relaxation, 0.45 eV is the correction for the cell's size, mostly for the ions' polarisation beyond it. The motion and its forces are only those within the cell. By the forces that set off that motion, the phonons' mean energy is 59 meV, and so the Huang–Rhys factor is 22. That makes the band 0.66 eV wide at half its height in the cold, and 0.73 eV at 300 K. The two states' parabolas cross 0.40 eV up, which is the classical barrier to capture without light. Any error in HSE06's gap passes into these energies. This capture is at the level (+3/+2), 2.79 eV above the valence-band top and 2.64 eV below the conduction-band bottom. That isn't among the levels above, since the state at a charge of +3 misses being stable by 0.48 eV where it comes nearest. In that state, with one unpaired electron and 73% of the atoms' spin on one Sb and three O, it has 6 O at 2.11 Å, where Li had 6 O at 2.05 to 2.29 Å.", "In such a compound of Ta, HSE06's gap may be too wide as well as too narrow, and the levels' depths err with it."], "on DD-RSH-CAM": ["Our DFT code then relaxed the perfect cell and three of the defect's structures in DD-RSH-CAM, on the same lattice. The perfect cell's atoms moved by up to 0.04 Å, which gained 0.30 eV, and the defect's structures were given the same moves beforehand. The valence-band top and the gap of 6.54 eV are DD-RSH-CAM's by our DFT code for the crystal's own cell, whose atoms were relaxed likewise, but on a k-mesh and with its symmetry kept. That narrowed the gap by 0.01 eV. DD-RSH-CAM's share of exact exchange falls from 100% at short range to 22% at long range, which is the inverse of the crystal's electronic permittivity, and is half way between at 0.3 Å. Where a band edge is made of d levels whose shell isn't full, DD-RSH-CAM's gap can be far too wide: by 1 to 3 eV in the monoxides from MnO to NiO (Liu et al., 2020, J. Phys.: Condens. Matter 32, 015502). In our tests it is 0.7 eV too wide in TiO₂, whose shell is empty, and in LiCoO₂, whose cobalt has no moment, it is 6.5 eV where HSE06 gives 4.2.", "The study in r²SCAN has these doubts. Whether a charge more negative than +2 is stable isn't known, since that turns on an energy that this method can't give. The hybrid started only from its structures, so a level beside a charge of +1 and 0 isn't settled here either.", "At each structure's end our DFT code searched for a lower electronic state, with the net spin free. The atoms were held in that search, so it can miss a state that is lower only once they have moved. For the states that count it found none more than 0.03 eV lower.", "With r²SCAN, VASP also relaxed the states that are stable or nearly so in a larger supercell, of 190 atoms whose images lie 13.7 Å apart, and corrected them likewise. That changed their energies by +0.05 eV at +4, +0.06 eV at +3 and +0.06 eV at +2. DD-RSH-CAM wasn't run in that cell, and its energies at those charges are given the same changes. Any other charge takes the change of the nearest one that was repeated.", "As the Fermi level rises through the gap, the defect's charge seems to go from +4 to +2, then +1, then 0. (+4/+2) lies 4.16 eV above the valence-band top and 2.38 eV below the conduction-band bottom. It takes more than one electron at once (negative U), and there the charge +3 lies 0.54 eV higher. (+2/+1) isn't settled: at a charge of +1, its electron might trap itself in so polar a crystal, and no distortion that would trap it was calculated. (+1/0) isn't settled: at a charge of +1, its electron might trap itself in so polar a crystal, and no distortion that would trap it was calculated. It isn't known whether the defect can turn negative.", "Counting from the valence-band top, the study from r²SCAN's energies, in HSE06's gap of 5.4 eV, has (+4/+2) at 3.23 eV; (+2/+1) not settled; (+1/0) not settled. That puts (+4/+2) 2.21 eV below HSE06's conduction-band bottom. Not all of that study's levels are settled.", "At a charge of +4, it has 6 O at 1.94 to 2.01 Å, where Li had 6 O at 2.06 to 2.29 Å. At a charge of +2, it has 6 O at 2.17 to 2.27 Å, where Li had 6 O at 2.06 to 2.29 Å.", "The defect's own relaxation in DD-RSH-CAM gained 0.12 eV at +4, 0.08 eV at +3 and 0.09 eV at +2."]}, "run_times": ["HSE06 single point, with a search for lower states, in our DFT code, 2 runs (80 atoms): 359 to 482 s each on 8 vCPUs (AMD EPYC).", "HSE06 relaxation, with a search for lower states, in our DFT code, 4 runs (80 atoms): 239 to 916 s each on 8 vCPUs (AMD EPYC, Intel Xeon).", "HSE06 band edges of the host in our DFT code (10 atoms): 16 s on 16 vCPUs (AMD EPYC).", "HSE06 relaxation of the host's own cell in our DFT code (10 atoms): 72 s on 8 vCPUs (Intel Xeon).", "HSE06 band edges of the host in our DFT code (10 atoms): 183 s on 8 vCPUs (Intel Xeon).", "DD-RSH-CAM single point, with a search for lower states, in our DFT code (80 atoms): 613 s on 8 vCPUs (AMD EPYC).", "DD-RSH-CAM relaxation, with a search for lower states, in our DFT code, 4 runs (80 atoms): 610 to 2,135 s each on 8 vCPUs (AMD EPYC, Intel Xeon).", "DD-RSH-CAM band edges of the host in our DFT code (10 atoms): 32 s on 16 vCPUs (AMD EPYC).", "DD-RSH-CAM relaxation of the host's own cell in our DFT code (10 atoms): 115 s on 8 vCPUs (AMD EPYC).", "DD-RSH-CAM band edges of the host in our DFT code (10 atoms): 120 s on 8 vCPUs (AMD EPYC).", "HSE06 single point of a reference in our DFT code, 2 runs (1 to 2 atoms): 10 to 36 s each on 8 vCPUs (AMD EPYC).", "r²SCAN single point, with a search for lower states, in our DFT code, 3 runs (80 atoms): 50 to 76 s each on 8 vCPUs (AMD EPYC, Intel Xeon).", "r²SCAN single point of a reference in our DFT code, 2 runs (1 to 2 atoms): 3 to 5 s each on 8 vCPUs (AMD EPYC).", "G₀W₀ of the host in our DFT code (10 atoms): 7 s on 16 vCPUs (AMD EPYC).", "G₀W₀ of a doped supercell in our DFT code, 2 runs (80 atoms): 54 to 66 s each on 16 vCPUs (AMD EPYC)."]}